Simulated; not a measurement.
{"formula": "ScPO4", "space_group": "I4_1/amd", "property": "point defect", "of": {"defect": "Mn on Sc's site"}, "method": {"name": "r²SCAN supercell at one k-point, searched from several starting structures in PBEsol, corrected for its size, and set against HSE06's band edges", "program": "VASP 6.6.1, with our DFT code for the band edges and the permittivity, and pydefect 0.10.1 for the correction", "known_error": "Twenty-nine levels of Ti to Cu, nearly all in tetrahedral semiconductors, were 0.2 eV from measured ones on average, but both in gaps of over 3.5 eV were 0.8 too high; formation energies were 0.5 eV off for Schottky and Frenkel pairs, nearly all in halides, and a like calculation of neutral oxygen vacancies was 0.8 eV off."}, "notes": ["Charges from +4 to −2 were calculated, in a supercell of 96 atoms whose images lie 11.0 Å apart. There, at one mean-value k-point, away from Γ, VASP relaxed 45 defect structures with PBEsol, and then, with r²SCAN, the best at each charge that the defect held. A relaxation stops, often at its first step in the second functional, once it is predicted to gain under 4 meV more in the first or 8 meV in the second, and that gain is counted. One that runs out of steps may have up to 50 meV left. The size correction (after Kumagai and Oba) uses a static permittivity of 10.2 to 12.7 by axis.", "The remaining notes are on the crystal's structure and ground state.", "The gap in r²SCAN is typically 20 to 30% too narrow, by our tests."], "caution": "Some of these results are doubtful; see the notes after them.", "structure": {"origin_choice": 2, "cell": {"a": 6.591, "c": 5.793}, "sites": [["Sc", "4a", 0, 0.75, 0.125], ["P", "4b", 0, 0.25, 0.375], ["O", "16h", 0, 0.0698, 0.2065]], "relaxed_in": "r²SCAN", "starting_structure": "a measured one from the Crystallography Open Database"}, "values": {"host_band_gap_eV": 6.7, "stable_charges": [1, 0, -1], "transition_levels": [{"charges": "+1/0", "above_valence_band_eV": 1.07, "below_conduction_band_eV": 5.62}, {"charges": "0/-1", "above_valence_band_eV": 2.05, "below_conduction_band_eV": 4.65}], "formation_energy_with_fermi_level_at_valence_band_top_eV": {"+1": 0.33, "0": 1.4, "-1": 3.45}, "formation_energy_with_fermi_level_in_mid_gap_eV": 0.11, "growth_for_these_energies": {"favours_the_defect": "most", "chemical_potentials_from_elements_at_0_K_eV": {"Mn": -2.54, "Sc": -7.75}, "in_equilibrium_with": ["solid MnPO₄ (structure by analogy)"]}, "unpaired_electrons": {"+1": 3, "0": 4, "-1": 5}, "capture_of_a_carrier": {"charge_before": 0, "captures": "electron", "zero_phonon_line_eV": 4.65, "relaxation_energy_eV": 1.22, "mean_phonon_energy_meV": 82, "huang_rhys_factor": 14.9, "classical_barrier_to_nonradiative_capture_eV": 2.4, "emission_peak_if_radiative_eV": 3.42, "emission_width_at_300_K_eV": 0.78}}, "ground_state": {"method": "r²SCAN", "program": "our DFT code", "energy_above_hull_meV_per_atom": 0, "magnetic_order": "none"}, "notes_on_the_results": {"notes": ["Aligned by the mean electrostatic potential, HSE06's valence-band top lies 0.81 eV below r²SCAN's, and its conduction-band bottom 0.65 eV above r²SCAN's, whose gap is 5.24 eV with the supercell's settings. Unless it is said below, a deep level stays put while those edges move, so its depth changes by that edge's shift.", "At a charge of +1, with three unpaired electrons and 90% of the atoms' spin on one Mn, it has 6 O at 1.93 to 2.18 Å, where Sc had 8 O at 2.16 to 2.26 Å (of which 2 O are now 2.55 to 2.63 Å away), and lies 0.3 Å off the site. At a charge of 0, with four unpaired electrons and 93% of the atoms' spin on one Mn, it has 7 O at 2.00 to 2.44 Å, where Sc had 8 O at 2.16 to 2.26 Å (of which 1 O is now 2.50 Å away). At a charge of −1, with five unpaired electrons and 96% of the atoms' spin on one Mn, it has 8 O at 2.19 to 2.34 Å, where Sc had 8 O at 2.16 to 2.26 Å.", "At a charge of 0 the defect can capture an electron from the conduction-band bottom, which frees 4.65 eV. The atoms then move, by 2.3 amu^½ Å in mass-weighted distance, and give 1.22 eV to phonons, so the emission peaks at 3.42 eV. Of that relaxation, 0.38 eV is the correction for the cell's size, mostly for the ions' polarisation beyond it. The motion and its forces are only those within the cell. By the forces that set off that motion, the phonons' mean energy is 82 meV, and so the Huang–Rhys factor is 15. That makes the band 0.74 eV wide at half its height in the cold, and 0.78 eV at 300 K. The two states' parabolas cross 2.4 eV up, which is the classical barrier to capture without light. Any error in HSE06's gap passes into these energies. Stiff modes rule the phonons' mean energy, so the Huang–Rhys factor is a lower bound. This isn't the light of a transition within Mn's own d or f shells, which wasn't calculated. The electron is taken from its band's edge, though by this method it first traps itself in this crystal, by 0.70 eV, which would lower the zero-phonon line by as much. In our tests in GaN, this method's emission peaks were 0.15 to 0.9 eV too low.", "At a charge of +2 and −2 at least one starting structure didn't settle, or rearranged the whole cell, and is left out. Where Mn has a partly filled d or f shell, its levels are less sure, since r²SCAN misplaces such a shell.", "With the Fermi level at the valence-band top, the formation energy is 2.14 eV at a charge of +2 and 13.80 eV at −2. By these runs those charges are never stable, and in a larger cell the defect may not keep them.", "O₂ is taken as no richer than at 1000 K and 1 bar, and all else is at 0 K. Elemental Mn is taken as antiferromagnetic, body-centred cubic δ-Mn. That came out below α-Mn, the real form at room temperature, in the collinear magnetic orders that we calculated. With the Fermi level less than 3.24 eV below the conduction-band bottom its energy is below zero, so it would form until it had pushed the Fermi level back.", "Only the nearest neighbours are listed, so longer bonds may be left out. HSE06 often makes so wide a gap too narrow, by a few tenths of an eV or, in the widest, by over 2 eV, so levels may lie further from one edge or both than is given, and one just inside the true gap may be missed. The edges' error also passes into the formation energies of charged states, and of those with a shallow or localised carrier."]}, "run_times": {"this_property": ["Our DFT code, r²SCAN single point (12 atoms, 72 k-points): 6 s on 4 vCPUs (Intel Xeon Platinum 8375C).", "Our DFT code, HSE06 single point with band energies (12 atoms, 45 k-points, bands at 3 k-points): 20 s on 16 vCPUs (AMD EPYC).", "Our DFT code, r²SCAN single point with band energies (12 atoms, 192 k-points, bands at 4 k-points): 6 s on 4 vCPUs (AMD EPYC).", "Our DFT code, r²SCAN DFPT Γ-point phonons, permittivity and Born charges with their ground state (12 atoms, 72 k-points, further k-points of its own for the field's response): 12 s on 16 vCPUs (Intel Xeon).", "pydefect, finite-size charge corrections, 45 runs: 2 to 5 s each on 4 vCPUs, summing to 1.9 min.", "Its runs, timed or not, include those on the perfect crystal, and any on an element, but not those behind its hull of competing phases."]}}